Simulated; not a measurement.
{"series": "the step Si–H–Si → Si–Si + H on a nearby anion, in a cell of charge +1, at the O vacancy of amorphous SiO₂ in a stack of SiO₂ on Si(001) (model 2), by its depth at interface 1, Si(001) under SiO₂", "what_changes": "its depth, and with it the local bonds and strain, which differ from site to site", "about": "These values are gathered from the members' own records, and the series may have further members that aren't given here. A pair of members is compared in the methods that have both. The methods disagree on it if two put it in opposite orders, each by more than any stated margin, and it's otherwise too close to tell if one is within that margin. Signs are counted likewise. A percentage is null where the mean size is within the margin. Agreement between methods doesn't show that they're right.", "quantities": [{"quantity": "the barrier from the start, in eV", "methods_and_checks": ["Plane-wave PAW DFT, with waves that fade out about a cutoff of 510 eV and end at 561, the one k-point (¼, ¼, ¼) and 0.01 eV of Gaussian smearing. A learned potential proposed each route, and r²SCAN and HSE06 each relaxed its ends and its elastic band, unless a member's note says otherwise. The other hybrids are single points on HSE06's path, and the other functionals on r²SCAN's. Each member has its own lowest route, so the partner atoms can differ, as well as what the series changes. A route has a start and an end. Each is this route's own local minimum, with the reactants or the products side by side, and their lowest form can lie well under it. Against 10 measured activation energies of H₂'s reaction with dangling bonds and of the H's loss, with zero-point terms, HSE06 was 0.35 eV off on average (16% of their size). That missed our marks, but beat predicting no change between like cases. The others' mean misses were: HISS 0.36 eV (17%), r²SCAN 0.39 eV (18%). At the Si and Ge of a channel, its barriers counted from H₂ in the gas were on average 0.33 eV too low (21%), and its energies to free an H atom 0.48 eV too high (18%). Some of the measured barriers count from H₂ dissolved in the oxide, which could move that first error by 0.1 eV (6%) either way. Those are all in Si, SiGe, SiC or SiO₂, and no other material's, passivant's or step's energy was checked."], "members": [{"member": "at a depth of -1.4 Å (O238, which was bonded to two O and two Si)", "HSE06": 1.67, "HISS": 1.89, "r²SCAN": 1.69}, {"member": "at a depth of 1.4 Å (O191, which was bonded to four O)", "HSE06": 2.0, "HISS": 2.19, "r²SCAN": 2.02}, {"member": "at a depth of 5.0 Å (O216, which was bonded to four O)", "note": "In r²SCAN another route's end, with the products placed otherwise, lies 0.59 eV under this one's, so the barrier from there is that much higher.", "HSE06": 2.42, "HISS": 2.67, "r²SCAN": 2.44}], "agreement": {"margin": 0.05, "all methods": {"on_each_member's_sign": {"agree": 3, "disagree": 0}, "on_each_pair's_order": {"agree": 3, "disagree": 0}}, "HISS against HSE06": {"on_each_member's_sign": {"agree": 3, "disagree": 0}, "on_each_pair's_order": {"agree": 3, "disagree": 0}, "mean_difference": 0.22, "mean_absolute_difference_as_percent_of_the_mean_size": 10.8, "mean_absolute_difference_in_changes_between_members_as_percent_of_their_mean_size": 8.0}, "r²SCAN against HSE06": {"on_each_member's_sign": {"agree": 3, "disagree": 0}, "on_each_pair's_order": {"agree": 3, "disagree": 0}, "mean_difference": 0.02, "mean_absolute_difference_as_percent_of_the_mean_size": 1.0, "mean_absolute_difference_in_changes_between_members_as_percent_of_their_mean_size": 0.0}}}, {"quantity": "the reverse barrier, in eV", "methods_and_checks": ["Plane-wave PAW DFT, with waves that fade out about a cutoff of 510 eV and end at 561, the one k-point (¼, ¼, ¼) and 0.01 eV of Gaussian smearing. A learned potential proposed each route, and r²SCAN and HSE06 each relaxed its ends and its elastic band, unless a member's note says otherwise. The other hybrids are single points on HSE06's path, and the other functionals on r²SCAN's. Each member has its own lowest route, so the partner atoms can differ, as well as what the series changes. A route has a start and an end. Each is this route's own local minimum, with the reactants or the products side by side, and their lowest form can lie well under it. Against 10 measured activation energies of H₂'s reaction with dangling bonds and of the H's loss, with zero-point terms, HSE06 was 0.35 eV off on average (16% of their size). That missed our marks, but beat predicting no change between like cases. The others' mean misses were: HISS 0.36 eV (17%), r²SCAN 0.39 eV (18%). At the Si and Ge of a channel, its barriers counted from H₂ in the gas were on average 0.33 eV too low (21%), and its energies to free an H atom 0.48 eV too high (18%). Some of the measured barriers count from H₂ dissolved in the oxide, which could move that first error by 0.1 eV (6%) either way. Those are all in Si, SiGe, SiC or SiO₂, and no other material's, passivant's or step's energy was checked."], "members": [{"member": "at a depth of -1.4 Å (O238, which was bonded to two O and two Si)", "HSE06": 1.16, "HISS": 1.31, "r²SCAN": 1.03}, {"member": "at a depth of 1.4 Å (O191, which was bonded to four O)", "HSE06": 1.57, "HISS": 1.7, "r²SCAN": 1.47}, {"member": "at a depth of 5.0 Å (O216, which was bonded to four O)", "note": "In r²SCAN another route's end, with the products placed otherwise, lies 0.59 eV under this one's, so the barrier from there is that much higher.", "HSE06": 1.28, "HISS": 1.37, "r²SCAN": 1.21}], "agreement": {"margin": 0.05, "all methods": {"on_each_member's_sign": {"agree": 3, "disagree": 0}, "on_each_pair's_order": {"agree": 3, "disagree": 0}}, "HISS against HSE06": {"on_each_member's_sign": {"agree": 3, "disagree": 0}, "on_each_pair's_order": {"agree": 3, "disagree": 0}, "mean_difference": 0.123, "mean_absolute_difference_as_percent_of_the_mean_size": 9.2, "mean_absolute_difference_in_changes_between_members_as_percent_of_their_mean_size": 14.6}, "r²SCAN against HSE06": {"on_each_member's_sign": {"agree": 3, "disagree": 0}, "on_each_pair's_order": {"agree": 3, "disagree": 0}, "mean_difference": -0.1, "mean_absolute_difference_as_percent_of_the_mean_size": 7.5, "mean_absolute_difference_in_changes_between_members_as_percent_of_their_mean_size": 14.6}}}, {"quantity": "the reaction energy, in eV", "methods_and_checks": ["Plane-wave PAW DFT, with waves that fade out about a cutoff of 510 eV and end at 561, the one k-point (¼, ¼, ¼) and 0.01 eV of Gaussian smearing. A learned potential proposed each route, and r²SCAN and HSE06 each relaxed its ends and its elastic band, unless a member's note says otherwise. The other hybrids are single points on HSE06's path, and the other functionals on r²SCAN's. Each member has its own lowest route, so the partner atoms can differ, as well as what the series changes. A route has a start and an end. Each is this route's own local minimum, with the reactants or the products side by side, and their lowest form can lie well under it. Against 10 measured activation energies of H₂'s reaction with dangling bonds and of the H's loss, with zero-point terms, HSE06 was 0.35 eV off on average (16% of their size). That missed our marks, but beat predicting no change between like cases. The others' mean misses were: HISS 0.36 eV (17%), r²SCAN 0.39 eV (18%). At the Si and Ge of a channel, its barriers counted from H₂ in the gas were on average 0.33 eV too low (21%), and its energies to free an H atom 0.48 eV too high (18%). Some of the measured barriers count from H₂ dissolved in the oxide, which could move that first error by 0.1 eV (6%) either way. Those are all in Si, SiGe, SiC or SiO₂, and no other material's, passivant's or step's energy was checked."], "members": [{"member": "at a depth of -1.4 Å (O238, which was bonded to two O and two Si)", "HSE06": 0.51, "HISS": 0.58, "r²SCAN": 0.66}, {"member": "at a depth of 1.4 Å (O191, which was bonded to four O)", "HSE06": 0.43, "HISS": 0.49, "r²SCAN": 0.56}, {"member": "at a depth of 5.0 Å (O216, which was bonded to four O)", "note": "In r²SCAN another route's end, with the products placed otherwise, lies 0.59 eV under this one's, so the barrier from there is that much higher.", "HSE06": 1.14, "HISS": 1.3, "r²SCAN": 1.23}], "agreement": {"margin": 0.05, "all methods": {"on_each_member's_sign": {"agree": 3, "disagree": 0}, "on_each_pair's_order": {"agree": 3, "disagree": 0}}, "HISS against HSE06": {"on_each_member's_sign": {"agree": 3, "disagree": 0}, "on_each_pair's_order": {"agree": 3, "disagree": 0}, "mean_difference": 0.0967, "mean_absolute_difference_as_percent_of_the_mean_size": 13.9, "mean_absolute_difference_in_changes_between_members_as_percent_of_their_mean_size": 14.1}, "r²SCAN against HSE06": {"on_each_member's_sign": {"agree": 3, "disagree": 0}, "on_each_pair's_order": {"agree": 3, "disagree": 0}, "mean_difference": 0.123, "mean_absolute_difference_as_percent_of_the_mean_size": 17.8, "mean_absolute_difference_in_changes_between_members_as_percent_of_their_mean_size": 8.5}}}]}